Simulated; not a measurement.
{"material": "amorphous Zr₀.₉Hf₀.₁O₁.₇₁N₀.₁₉ on AlGaAs₂", "family": "amorphous insulators on silicon, germanium and other cubic channels", "design": {"channel": "AlGaAs2", "host": "Zr", "guest": "Hf", "share": 0.1, "nitrogen": 0.1}, "what": "one periodic stack of amorphous Zr₀.₉Hf₀.₁O₁.₇₁N₀.₁₉ and AlGaAs₂(001), with two interfaces", "formula": "Al24Ga24Hf4Zr40As40N10O85", "method": "A stack is periodic, with two abrupt interfaces on AlGaAs₂(001), and has no native oxide, interlayer, hydrogen or fixed charge. Both of the channel's faces end in Al and Ga. The insulator has just enough extra anions to take the electrons of the faces' cut bonds. The channel is an unstrained, ordered cell of eight atoms, and not a random alloy. The insulator was melted and quenched between the faces by the learned potential PET-MAD, with every mass set to 25 u, under restraints that keep the channel whole, its back bonds free of anions, the anions apart and the film unpolarised. Then r²SCAN relaxed it for up to about eight steps at one k-point, with the channel's inner planes held, and lined up the two sides by the potentials at their atoms. The insulator's edges are medians over 6 cells of the glass alone, which PET-MAD quenched and r²SCAN relaxed. They are from PBE0 with 1/ε∞ of exact exchange, in one snapshot of PET-MAD's zero-point and 300 K vibrations. The channel's edges are HSE06's at r²SCAN's lattice, with the valence edge raised as spin–orbit coupling raises r²SCAN's. The code is our DFT code, but for the channel's lattice and spin–orbit shift and the glass's ε∞, which are VASP's.", "check_against_measurements": {"summary": "This method failed its check, against internal photoemission from one group on 12 channels and photoemission from seven groups on silicon. Between channels, a change in the insulator's conduction edge over the channel's valence edge was 0.68 eV off (root mean square), where 0.5 was allowed and predicting no change gives 0.70. A change of insulator was 0.69 eV off for electrons, against 0.64, and 0.87 for holes, against 0.92. Without silica, both were about twice as far off as predicting no change. Against internal photoemission, the conduction edges of insulators other than silica lay 0.5 eV too low on silicon, on average, and 0.5 eV too high on germanium. Barriers for holes were 0.7 eV too high on average, and Al₂O₃'s and HfO₂'s on silicon 0.9 to 2.3 eV too high. Nine of the alloy channels weren't compared, SiGe among them. The channel's gap, which the barrier for electrons subtracts, is unchecked, as are the density, the permittivity and the bonds.", "properties": {}}, "caveats": ["The potential feels no long-range field, and it sets where the ions near the interface end up, and so the interface's dipole. Melting eight pairs again in r²SCAN moved their mean barriers by up to 0.7 eV, and the standard errors leave that out.", "A stack has a gap if r²SCAN gives it over 0.3 eV at its one k-point. The others are averaged in, and the mean is unsound if they are the majority.", "By our own rule, a cell is partly crystallised if its cations' strongest Bragg peak is over half a perfect crystal's. Glassy ones have 0.15 to 0.4 of it, and some lie between.", "The hybrid's gaps of these glasses can miss those of real films by about 2 eV either way. Silica's is 9.9 eV against a measured 8.9 (Afanas'ev and Stesmans, 2000)."], "this_stack": {"electron_barrier_ev": 0.872, "hole_barrier_ev": 2.112, "r2scan_gap_at_one_k_point_ev": 2.015}, "mean_of_all_stacks": {"electron_barrier_ev": 0.636, "hole_barrier_ev": 2.348, "percent_with_a_gap": 100.0}, "partly_crystallised": false, "strongest_bragg_peak_of_the_cations": 0.267, "mean_atom_of_the_channel_faces": {"bonds_to_insulator_anions": 2.0, "bonds_to_insulator_cations": 0.062, "bonds_along_the_face": 0.0, "share_with_under_four_bonds": 0.062}, "largest_force_left_ev_angstrom": 0.588, "quench_ps": 13.8, "structure_from_learned_potential": {"lattice_angstrom": [[11.347, 0.0, 0.0], [0.0, 11.347, 0.0], [0.0, 0.0, 30.501]], "sites_fractional": [["Al", 0.022, 0.0191, 0.4634], ["Ga", 0.2046, 0.2513, 0.4626], ["Al", 0.9621, 0.4765, 0.4696], ["Ga", 0.2826, 0.792, 0.4637], ["Al", 0.4753, 0.0028, 0.4612], ["Ga", 0.7705, 0.2391, 0.4677], ["Al", 0.5419, 0.5248, 0.4666], ["Ga", 0.7226, 0.757, 0.4702], ["As", 0.107, 0.389, 0.4162], ["As", 0.36, 0.1411, 0.4199], ["As", 0.1342, 0.8828, 0.4173], ["As", 0.3826, 0.6256, 0.4228], ["As", 0.6299, 0.3661, 0.423], ["As", 0.8783, 0.1174, 0.4164], ["As", 0.6188, 0.8867, 0.4163], ["As", 0.8709, 0.6368, 0.4259], ["Al", 0.9986, 0.2501, 0.3708], ["Ga", 0.2536, 0.0066, 0.3704], ["Al", 0.9999, 0.7487, 0.3748], ["Ga", 0.252, 0.5039, 0.3736], ["Al", 0.5001, 0.2533, 0.3737], ["Ga", 0.7491, 0.9982, 0.3707], ["Al", 0.5016, 0.7521, 0.3723], ["Ga", 0.7522, 0.5029, 0.3756], ["As", 0.1246, 0.125, 0.3255], ["As", 0.3754, 0.375, 0.3255], ["As", 0.1246, 0.625, 0.3255], ["As", 0.3754, 0.875, 0.3255], ["As", 0.6246, 0.125, 0.3255], ["As", 0.8754, 0.375, 0.3255], ["As", 0.6246, 0.625, 0.3255], ["As", 0.8754, 0.875, 0.3255], ["Al", 0.0, 0.0, 0.279], ["Ga", 0.25, 0.25, 0.279], ["Al", 0.0, 0.5, 0.279], ["Ga", 0.25, 0.75, 0.279], ["Al", 0.5, 0.0, 0.279], ["Ga", 0.75, 0.25, 0.279], ["Al", 0.5, 0.5, 0.279], ["Ga", 0.75, 0.75, 0.279], ["As", 0.1246, 0.375, 0.2325], ["As", 0.3754, 0.125, 0.2325], ["As", 0.1246, 0.875, 0.2325], ["As", 0.3754, 0.625, 0.2325], ["As", 0.6246, 0.375, 0.2325], ["As", 0.8754, 0.125, 0.2325], ["As", 0.6246, 0.875, 0.2325], ["As", 0.8754, 0.625, 0.2325], ["Al", 0.0, 0.25, 0.186], ["Ga", 0.25, 0.0, 0.186], ["Al", 0.0, 0.75, 0.186], ["Ga", 0.25, 0.5, 0.186], ["Al", 0.5, 0.25, 0.186], ["Ga", 0.75, 0.0, 0.186], ["Al", 0.5, 0.75, 0.186], ["Ga", 0.75, 0.5, 0.186], ["As", 0.1246, 0.125, 0.1395], ["As", 0.3754, 0.375, 0.1395], ["As", 0.1246, 0.625, 0.1395], ["As", 0.3754, 0.875, 0.1395], ["As", 0.6246, 0.125, 0.1395], ["As", 0.8754, 0.375, 0.1395], ["As", 0.6246, 0.625, 0.1395], ["As", 0.8754, 0.875, 0.1395], ["Al", 0.0015, 0.9965, 0.0937], ["Ga", 0.2523, 0.248, 0.093], ["Al", 0.0049, 0.4934, 0.092], ["Ga", 0.2585, 0.7447, 0.091], ["Al", 0.5098, 0.9913, 0.0912], ["Ga", 0.7573, 0.2434, 0.0915], ["Al", 0.5011, 0.5005, 0.0923], ["Ga", 0.7476, 0.7515, 0.0932], ["As", 0.121, 0.3581, 0.0434], ["As", 0.3869, 0.1249, 0.0465], ["As", 0.1292, 0.8741, 0.0467], ["As", 0.3871, 0.6254, 0.0414], ["As", 0.628, 0.3714, 0.0471], ["As", 0.8843, 0.1124, 0.0426], ["As", 0.6228, 0.8591, 0.0426], ["As", 0.8779, 0.6243, 0.0498], ["Al", 0.0286, 0.2082, 0.99], ["Ga", 0.2246, 0.036, 0.0085], ["Al", 0.9891, 0.7579, 0.0027], ["Ga", 0.2741, 0.4673, 0.0064], ["Al", 0.499, 0.2578, 0.9971], ["Ga", 0.7749, 0.959, 0.9984], ["Al", 0.5212, 0.7202, 0.9809], ["Ga", 0.7316, 0.524, 0.0049], ["O", 0.1885, 0.4334, 0.7747], ["O", 0.9166, 0.2575, 0.9567], ["O", 0.0461, 0.4752, 0.6179], ["O", 0.3078, 0.5121, 0.859], ["O", 0.4502, 0.5434, 0.7631], ["O", 0.971, 0.5946, 0.6996], ["O", 0.7286, 0.979, 0.9382], ["Zr", 0.2198, 0.834, 0.6652], ["O", 0.3525, 0.3175, 0.8038], ["O", 0.2847, 0.5226, 0.5822], ["O", 0.7334, 0.4459, 0.9477], ["Zr", 0.7526, 0.2697, 0.9396], ["Hf", 0.9774, 0.9952, 0.6409], ["O", 0.1944, 0.6667, 0.7978], ["O", 0.7186, 0.4177, 0.6775], ["O", 0.3817, 0.1703, 0.5811], ["Zr", 0.1262, 0.6179, 0.9133], ["O", 0.8268, 0.0584, 0.6863], ["O", 0.5931, 0.1796, 0.9603], ["O", 0.8835, 0.9545, 0.8521], ["Zr", 0.5905, 0.1741, 0.7573], ["Zr", 0.9962, 0.3007, 0.6383], ["Zr", 0.1062, 0.8562, 0.5485], ["Zr", 0.7923, 0.8946, 0.7971], ["O", 0.7609, 0.7155, 0.8089], ["O", 0.7521, 0.7165, 0.8969], ["O", 0.7681, 0.2465, 0.8789], ["Zr", 0.7757, 0.3296, 0.8203], ["O", 0.9549, 0.5219, 0.7794], ["Zr", 0.3482, 0.3774, 0.7385], ["O", 0.63, 0.8641, 0.663], ["O", 0.7687, 0.5005, 0.5582], ["O", 0.9172, 0.2295, 0.8045], ["N", 0.2234, 0.7438, 0.5186], ["O", 0.7115, 0.6349, 0.7176], ["O", 0.114, 0.9668, 0.6984], ["Zr", 0.7732, 0.7619, 0.6778], ["Zr", 0.9115, 0.6142, 0.8351], ["Zr", 0.488, 0.932, 0.8065], ["O", 0.2212, 0.3026, 0.5222], ["Hf", 0.3899, 0.4563, 0.9181], ["Zr", 0.3374, 0.5695, 0.6468], ["Zr", 0.8159, 0.3305, 0.5574], ["O", 0.5197, 0.5326, 0.627], ["O", 0.8273, 0.8354, 0.7356], ["O", 0.5326, 0.3831, 0.8894], ["O", 0.9945, 0.0654, 0.5786], ["Hf", 0.5462, 0.0034, 0.9259], ["O", 0.4766, 0.4919, 0.5184], ["Zr", 0.5458, 0.8793, 0.5412], ["Zr", 0.1088, 0.5808, 0.7461], ["O", 0.2979, 0.3063, 0.8887], ["Zr", 0.3353, 0.1911, 0.6443], ["N", 0.997, 0.7373, 0.879], ["N", 0.7127, 0.8637, 0.5196], ["O", 0.6572, 0.0003, 0.7911], ["O", 0.1893, 0.6764, 0.6355], ["O", 0.2574, 0.5168, 0.703], ["Zr", 0.9929, 0.6482, 0.6295], ["Zr", 0.4549, 0.2427, 0.8521], ["Hf", 0.1867, 0.3813, 0.8387], ["O", 0.9665, 0.9364, 0.5081], ["N", 0.4058, 0.0988, 0.8947], ["O", 0.8162, 0.6484, 0.6324], ["O", 0.4223, 0.8706, 0.4851], ["N", 0.2414, 0.7428, 0.8926], ["Zr", 0.2272, 0.1292, 0.9021], ["O", 0.8346, 0.2665, 0.6188], ["Zr", 0.5528, 0.1711, 0.5639], ["O", 0.6398, 0.6248, 0.4903], ["O", 0.178, 0.2371, 0.6167], ["O", 0.5618, 0.1851, 0.6378], ["Zr", 0.604, 0.5471, 0.5643], ["N", 0.4703, 0.8605, 0.9524], ["Zr", 0.4782, 0.8816, 0.7037], ["O", 0.9547, 0.8217, 0.6674], ["O", 0.7546, 0.2341, 0.7489], ["Zr", 0.0096, 0.8555, 0.7388], ["Zr", 0.6542, 0.57, 0.9049], ["Zr", 0.8192, 0.9986, 0.5458], ["O", 0.9452, 0.346, 0.7031], ["O", 0.0044, 0.3039, 0.5642], ["O", 0.5489, 0.7993, 0.7584], ["O", 0.5486, 0.9057, 0.8695], ["O", 0.2327, 0.502, 0.9484], ["O", 0.0953, 0.1557, 0.762], ["Zr", 0.0297, 0.0822, 0.8209], ["Zr", 0.8627, 0.8448, 0.9063], ["O", 0.4026, 0.368, 0.9778], ["Zr", 0.6774, 0.0403, 0.6524], ["O", 0.3814, 0.3674, 0.6564], ["O", 0.6576, 0.6436, 0.9742], ["O", 0.3851, 0.7483, 0.6718], ["O", 0.0629, 0.498, 0.8631], ["Zr", 0.9206, 0.1763, 0.7324], ["O", 0.899, 0.858, 0.9735], ["O", 0.721, 0.4695, 0.7752], ["O", 0.0582, 0.5148, 0.5118], ["O", 0.2915, 0.2131, 0.7134], ["O", 0.4538, 0.1067, 0.8003], ["N", 0.4782, 0.6161, 0.9273], ["O", 0.0537, 0.6603, 0.9684], ["O", 0.9205, 0.0103, 0.7689], ["O", 0.1359, 0.9447, 0.7866], ["O", 0.3682, 0.8056, 0.8266], ["Zr", 0.1331, 0.4316, 0.558], ["O", 0.5682, 0.0444, 0.7079], ["O", 0.6096, 0.2657, 0.8157], ["O", 0.2164, 0.999, 0.5402], ["O", 0.9977, 0.7378, 0.575], ["O", 0.5364, 0.6382, 0.8404], ["O", 0.1362, 0.9918, 0.8693], ["O", 0.8666, 0.3654, 0.4885], ["O", 0.1227, 0.2158, 0.8528], ["Zr", 0.1488, 0.148, 0.5539], ["O", 0.3336, 0.9996, 0.6699], ["Zr", 0.3625, 0.6237, 0.8122], ["O", 0.9906, 0.7598, 0.7937], ["Zr", 0.8309, 0.4859, 0.7209], ["Zr", 0.1424, 0.8156, 0.8413], ["Zr", 0.23, 0.0546, 0.7371], ["O", 0.8157, 0.9597, 0.6113], ["N", 0.4919, 0.7124, 0.5627], ["Zr", 0.4231, 0.7699, 0.8956], ["Zr", 0.6264, 0.6225, 0.7789], ["O", 0.3649, 0.9393, 0.7518], ["O", 0.0951, 0.1416, 0.4853], ["O", 0.0199, 0.1499, 0.6715], ["O", 0.5161, 0.3093, 0.7227], ["O", 0.6089, 0.3475, 0.58], ["O", 0.6056, 0.008, 0.5865], ["O", 0.785, 0.4944, 0.8574], ["N", 0.1544, 0.1267, 0.965], ["Zr", 0.5735, 0.3668, 0.6519], ["N", 0.7478, 0.1713, 0.5276], ["Zr", 0.3551, 0.6314, 0.5355], ["O", 0.1488, 0.7487, 0.7189], ["O", 0.1298, 0.9086, 0.6153], ["O", 0.5183, 0.0637, 0.5111]]}, "structure_after_r2scan": {"lattice_angstrom": [[11.347, 0.0, 0.0], [0.0, 11.347, 0.0], [0.0, 0.0, 30.501]], "sites_fractional": [["Al", 0.0152, 0.0205, 0.4654], ["Ga", 0.1995, 0.2503, 0.4644], ["Al", 0.9587, 0.476, 0.4699], ["Ga", 0.2783, 0.7919, 0.465], ["Al", 0.4712, 0.0018, 0.4614], ["Ga", 0.767, 0.2393, 0.4681], ["Al", 0.5354, 0.5292, 0.4661], ["Ga", 0.7184, 0.7592, 0.4736], ["As", 0.1055, 0.3891, 0.4173], ["As", 0.3565, 0.1418, 0.4206], ["As", 0.1304, 0.8842, 0.419], ["As", 0.3787, 0.6285, 0.4223], ["As", 0.6269, 0.3682, 0.4238], ["As", 0.8752, 0.1184, 0.4168], ["As", 0.6179, 0.8864, 0.4176], ["As", 0.8674, 0.6385, 0.4272], ["Al", 0.9978, 0.2493, 0.3713], ["Ga", 0.2514, 0.0052, 0.371], ["Al", 0.9992, 0.7486, 0.3755], ["Ga", 0.2508, 0.5028, 0.3736], ["Al", 0.499, 0.2527, 0.3741], ["Ga", 0.7479, 0.9972, 0.3709], ["Al", 0.5011, 0.7526, 0.3726], ["Ga", 0.7517, 0.5032, 0.376], ["As", 0.1246, 0.125, 0.3255], ["As", 0.3754, 0.375, 0.3255], ["As", 0.1246, 0.625, 0.3255], ["As", 0.3754, 0.875, 0.3255], ["As", 0.6246, 0.125, 0.3255], ["As", 0.8754, 0.375, 0.3255], ["As", 0.6246, 0.625, 0.3255], ["As", 0.8754, 0.875, 0.3255], ["Al", 0.0, 0.0, 0.279], ["Ga", 0.25, 0.25, 0.279], ["Al", 0.0, 0.5, 0.279], ["Ga", 0.25, 0.75, 0.279], ["Al", 0.5, 0.0, 0.279], ["Ga", 0.75, 0.25, 0.279], ["Al", 0.5, 0.5, 0.279], ["Ga", 0.75, 0.75, 0.279], ["As", 0.1246, 0.375, 0.2325], ["As", 0.3754, 0.125, 0.2325], ["As", 0.1246, 0.875, 0.2325], ["As", 0.3754, 0.625, 0.2325], ["As", 0.6246, 0.375, 0.2325], ["As", 0.8754, 0.125, 0.2325], ["As", 0.6246, 0.875, 0.2325], ["As", 0.8754, 0.625, 0.2325], ["Al", 0.0, 0.25, 0.186], ["Ga", 0.25, 0.0, 0.186], ["Al", 0.0, 0.75, 0.186], ["Ga", 0.25, 0.5, 0.186], ["Al", 0.5, 0.25, 0.186], ["Ga", 0.75, 0.0, 0.186], ["Al", 0.5, 0.75, 0.186], ["Ga", 0.75, 0.5, 0.186], ["As", 0.1246, 0.125, 0.1395], ["As", 0.3754, 0.375, 0.1395], ["As", 0.1246, 0.625, 0.1395], ["As", 0.3754, 0.875, 0.1395], ["As", 0.6246, 0.125, 0.1395], ["As", 0.8754, 0.375, 0.1395], ["As", 0.6246, 0.625, 0.1395], ["As", 0.8754, 0.875, 0.1395], ["Al", 0.0025, 0.996, 0.093], ["Ga", 0.2514, 0.2473, 0.0928], ["Al", 0.007, 0.4915, 0.092], ["Ga", 0.2587, 0.7449, 0.0912], ["Al", 0.5101, 0.9904, 0.091], ["Ga", 0.7583, 0.2428, 0.0925], ["Al", 0.4999, 0.5015, 0.0927], ["Ga", 0.7502, 0.7493, 0.0924], ["As", 0.1206, 0.3564, 0.0421], ["As", 0.3862, 0.1247, 0.0466], ["As", 0.1281, 0.8706, 0.0448], ["As", 0.3913, 0.6312, 0.0414], ["As", 0.6228, 0.3655, 0.0493], ["As", 0.8885, 0.1194, 0.0428], ["As", 0.6253, 0.8598, 0.0412], ["As", 0.882, 0.6207, 0.0481], ["Al", 0.0351, 0.205, 0.9863], ["Ga", 0.2277, 0.0326, 0.0073], ["Al", 0.9802, 0.7634, 0.0006], ["Ga", 0.2734, 0.4745, 0.009], ["Al", 0.4904, 0.2622, 0.9968], ["Ga", 0.775, 0.9716, 0.9999], ["Al", 0.5315, 0.7199, 0.978], ["Ga", 0.7331, 0.51, 0.0077], ["O", 0.187, 0.4526, 0.7788], ["O", 0.9245, 0.242, 0.9504], ["O", 0.0306, 0.4714, 0.6182], ["O", 0.2848, 0.5159, 0.8659], ["O", 0.4467, 0.5496, 0.7585], ["O", 0.9554, 0.5822, 0.7003], ["O", 0.7287, 0.0356, 0.9443], ["Zr", 0.2132, 0.8301, 0.6668], ["O", 0.3582, 0.3586, 0.806], ["O", 0.2751, 0.5207, 0.5834], ["O", 0.7291, 0.4202, 0.9528], ["Zr", 0.7538, 0.2331, 0.9403], ["Hf", 0.9821, 0.9831, 0.6394], ["O", 0.2099, 0.6855, 0.795], ["O", 0.7104, 0.4194, 0.6766], ["O", 0.3597, 0.1682, 0.5812], ["Zr", 0.1297, 0.6165, 0.9082], ["O", 0.7481, 0.1216, 0.7053], ["O", 0.5635, 0.1866, 0.9551], ["O", 0.8766, 0.9399, 0.8535], ["Zr", 0.6054, 0.1867, 0.7514], ["Zr", 0.9853, 0.2906, 0.6398], ["Zr", 0.0963, 0.8536, 0.5475], ["Zr", 0.7626, 0.9066, 0.8002], ["O", 0.752, 0.7244, 0.8119], ["O", 0.786, 0.6947, 0.8983], ["O", 0.7443, 0.2397, 0.8795], ["Zr", 0.7766, 0.339, 0.8233], ["O", 0.9402, 0.4954, 0.783], ["Zr", 0.3446, 0.3858, 0.7349], ["O", 0.6187, 0.8735, 0.6675], ["O", 0.7621, 0.4992, 0.5592], ["O", 0.9066, 0.2159, 0.8106], ["N", 0.2137, 0.7402, 0.5187], ["O", 0.7017, 0.633, 0.7182], ["O", 0.1019, 0.9639, 0.6982], ["Zr", 0.7574, 0.764, 0.68], ["Zr", 0.8972, 0.6144, 0.8322], ["Zr", 0.4688, 0.9844, 0.8163], ["O", 0.2153, 0.3034, 0.5242], ["Hf", 0.3873, 0.4648, 0.9201], ["Zr", 0.3296, 0.5719, 0.6476], ["Zr", 0.8117, 0.3295, 0.5575], ["O", 0.5135, 0.5355, 0.6262], ["O", 0.8079, 0.8436, 0.7385], ["O", 0.5318, 0.4051, 0.8871], ["O", 0.9918, 0.0563, 0.5786], ["Hf", 0.5577, 0.01, 0.9209], ["O", 0.4675, 0.4944, 0.5173], ["Zr", 0.5364, 0.8809, 0.5434], ["Zr", 0.0882, 0.5872, 0.7479], ["O", 0.304, 0.3026, 0.8891], ["Zr", 0.3307, 0.188, 0.6477], ["N", 0.0187, 0.7301, 0.8655], ["N", 0.7049, 0.8668, 0.5232], ["O", 0.6425, 0.0311, 0.7907], ["O", 0.1823, 0.6744, 0.6364], ["O", 0.2489, 0.5206, 0.7034], ["Zr", 0.9774, 0.6422, 0.632], ["Zr", 0.4608, 0.2622, 0.847], ["Hf", 0.1809, 0.3795, 0.8401], ["O", 0.9542, 0.9367, 0.5086], ["N", 0.4164, 0.0883, 0.8778], ["O", 0.8027, 0.6554, 0.6329], ["O", 0.4188, 0.8704, 0.4861], ["N", 0.2561, 0.7393, 0.8936], ["Zr", 0.2341, 0.1271, 0.8982], ["O", 0.8231, 0.2682, 0.6187], ["Zr", 0.5332, 0.1736, 0.5638], ["O", 0.6344, 0.6255, 0.492], ["O", 0.1634, 0.219, 0.6233], ["O", 0.536, 0.1895, 0.6369], ["Zr", 0.5973, 0.5475, 0.5632], ["N", 0.4929, 0.863, 0.9472], ["Zr", 0.4701, 0.8873, 0.7114], ["O", 0.9381, 0.822, 0.6703], ["O", 0.768, 0.2975, 0.7539], ["Zr", 0.9921, 0.8555, 0.7401], ["Zr", 0.666, 0.5468, 0.9117], ["Zr", 0.8115, 0.0033, 0.5495], ["O", 0.9466, 0.3431, 0.7029], ["O", 0.0005, 0.2969, 0.5661], ["O", 0.5556, 0.8158, 0.7615], ["O", 0.5816, 0.914, 0.8648], ["O", 0.2291, 0.5175, 0.952], ["O", 0.083, 0.1542, 0.763], ["Zr", 0.0188, 0.0738, 0.8221], ["Zr", 0.9017, 0.8169, 0.9059], ["O", 0.3978, 0.3772, 0.9792], ["Zr", 0.6553, 0.0506, 0.6557], ["O", 0.3724, 0.375, 0.6587], ["O", 0.6657, 0.6333, 0.9757], ["O", 0.3776, 0.7553, 0.6758], ["O", 0.058, 0.4862, 0.8654], ["Zr", 0.907, 0.1884, 0.7371], ["O", 0.8889, 0.8689, 0.974], ["O", 0.7097, 0.4935, 0.7835], ["O", 0.0495, 0.5161, 0.5136], ["O", 0.2767, 0.2228, 0.715], ["O", 0.4449, 0.1488, 0.7909], ["N", 0.4874, 0.6174, 0.9272], ["O", 0.0235, 0.6935, 0.9528], ["O", 0.9035, 0.0102, 0.7711], ["O", 0.1172, 0.9392, 0.7863], ["O", 0.3608, 0.8494, 0.8323], ["Zr", 0.1225, 0.4307, 0.5593], ["O", 0.5338, 0.0549, 0.7073], ["O", 0.613, 0.2777, 0.8121], ["O", 0.2095, 0.9933, 0.5397], ["O", 0.9875, 0.7467, 0.5803], ["O", 0.5044, 0.655, 0.8358], ["O", 0.1363, 0.9901, 0.87], ["O", 0.8645, 0.364, 0.4891], ["O", 0.1276, 0.2089, 0.8514], ["Zr", 0.154, 0.1456, 0.5561], ["O", 0.3125, 0.0136, 0.6724], ["Zr", 0.3507, 0.5957, 0.8107], ["O", 0.982, 0.7155, 0.7797], ["Zr", 0.8133, 0.4742, 0.7253], ["Zr", 0.1755, 0.8235, 0.8403], ["Zr", 0.2187, 0.0589, 0.7358], ["O", 0.8063, 0.9826, 0.6199], ["N", 0.4806, 0.7136, 0.5638], ["Zr", 0.436, 0.7699, 0.8905], ["Zr", 0.6138, 0.6397, 0.7783], ["O", 0.3539, 0.9549, 0.7566], ["O", 0.0924, 0.1402, 0.4875], ["O", 0.971, 0.1323, 0.6737], ["O", 0.5142, 0.3179, 0.72], ["O", 0.5964, 0.3473, 0.5783], ["O", 0.5928, 0.0134, 0.5877], ["O", 0.7882, 0.4868, 0.8631], ["N", 0.164, 0.1236, 0.9622], ["Zr", 0.5644, 0.3728, 0.6504], ["N", 0.745, 0.1694, 0.528], ["Zr", 0.3452, 0.6285, 0.5367], ["O", 0.1303, 0.7466, 0.7168], ["O", 0.1323, 0.9034, 0.6149], ["O", 0.5085, 0.0665, 0.5116]]}, "definitions": "The barrier for holes is the channel's valence edge less the insulator's, and that for electrons is the insulator's conduction edge less the channel's. By our own rule, the glass's valence edge passes over one filled level for every 20 anions, which in oxides usually puts it 0.2 to 0.7 eV under the highest, and with nitrogen can put it further. Its conduction edge passes over up to as many empty levels that are spread over fewer than ten atoms.", "run_times": ["r²SCAN and HSE06 on the channel's crystal in our DFT code (8 atoms): 41 s on 16 vCPUs (AMD EPYC).", "melt, quench and vibrations of the glass with PET-MAD, 6 runs (99 atoms): 1,771 to 2,598 s each on 4 vCPUs (AMD EPYC).", "r²SCAN relaxation of the glass in our DFT code, 6 runs (99 atoms): 144 to 706 s each on 16 vCPUs (AMD EPYC, Intel Xeon).", "levels of the glass in our DFT code, once with HSE06 and twice with dielectric-dependent PBE0, 6 runs (99 atoms): 232 to 446 s each on 16 vCPUs (AMD EPYC, Intel Xeon).", "melt and quench of the insulator on the channel with PET-MAD, 10 runs (227 atoms): 997 to 1,255 s each on 16 vCPUs (AMD EPYC).", "r²SCAN relaxation of the stack in our DFT code, 10 runs (227 atoms): 171 to 513 s each on 16 vCPUs (AMD EPYC, Intel Xeon)."]}